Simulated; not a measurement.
{"material": "amorphous Ta₀.₇Al₀.₃O₂.₂ on GaN", "family": "amorphous insulators on GaN and silicon carbide", "design": {"channel": "GaN", "host": "Ta", "guest": "Al", "share": 0.3, "nitrogen": 0}, "what": "one periodic stack of amorphous Ta₀.₇Al₀.₃O₂.₂ and GaN(0001), with two interfaces", "formula": "Al10Ga120Ta24H18N120O84", "method": "Quenched from the melt with the learned potential PET-MAD, and partly relaxed in r²SCAN with the channel's inner planes held. The barriers use this stack's line-up, HSE06 edges for the channel, and dielectric-dependent PBE0 edges for the vibrating glass. The channel is two mirrored halves, whose backs are capped with hydrogen and face each other across a gap.", "check_against_measurements": {"summary": "Barriers for holes were compared with 18 photoemission values from three groups, mostly of simple oxides on GaN. A change of insulator within one group's values was 0.63 eV off, against 1.03 eV for predicting no change, but among the metal oxides alone it was hardly better than predicting no change. Barriers for electrons failed the same check (1.6 eV off, no better than no change), and oxynitrides, the interface's own dipole and the other properties are unchecked.", "properties": {"barrier for holes": {"bar": "missed, with an error in a change of 0.63 eV, where 0.5 was allowed and predicting no change gives 1.03", "least_change_taken_as_resolved": "0.65 eV"}}, "failed": {"barrier for electrons": "an error in a change of 1.63 eV, against a bar of 0.50 and 1.60 for predicting no change"}}, "known_limit": "Against 12 measured cases on GaN and SiC, ten of this method's conduction edges were within about 0.8 eV, as often high as low. MgO's was about 3 eV too low, and that of an oxide of Al and Ti 1.5 eV too high. So a change in the barrier for electrons between insulators was no better than predicting none.", "caveats": ["By our own rule, a cell is partly crystallised if its cations' strongest Bragg peak is over half a perfect crystal's. Glassy ones have 0.15 to 0.4 of it, and some lie between.", "The hybrid's gaps of these glasses can miss those of real films by about 2 eV either way. Silica's is 9.9 eV against a measured 8.9 (Afanas'ev and Stesmans, 2000), and MgO's barriers on GaN are 2.3 eV for holes and 0.1 for electrons, against a measured 1.2 and 2.8 (Supardan and colleagues, 2019)."], "against_photoemission": "This very pair wasn't compared. In the check's Ta₂O₅ on GaN, the insulator's conduction edge over the channel's valence edge is 0.78 eV above one group's measured value, and the barrier for holes is 0.44 eV above one group's measured value. This design may miss by another amount.", "quench_ps": 13.8, "partly_crystallised": false, "strongest_bragg_peak_of_the_cations": 0.214, "barriers_ev": {"electrons": 1.706, "holes": 1.222}, "r2scan_gap_at_one_k_point_ev": 2.419, "largest_force_left_ev_angstrom": 0.06, "structure_from_learned_potential": {"lattice_angstrom": [[9.567, 5.524, 0.0], [-9.567, 5.524, 0.0], [0.0, 0.0, 46.506]], "sites_fractional": [["Ga", 0.997, 0.5041, 0.6033], ["Ga", 0.179, 0.8559, 0.6035], ["Ga", 0.0, 0.0053, 0.6016], ["Ga", 0.1643, 0.336, 0.6028], ["Ga", 0.3319, 0.665, 0.6082], ["Ga", 0.3289, 0.1505, 0.6034], ["Ga", 0.4942, 0.4911, 0.6045], ["Ga", 0.6709, 0.8354, 0.6044], ["Ga", 0.5087, 0.0027, 0.6032], ["Ga", 0.6705, 0.3453, 0.6034], ["Ga", 0.8433, 0.6767, 0.6003], ["Ga", 0.8337, 0.1677, 0.6046], ["N", 0.169, 0.676, 0.5931], ["N", 0.3474, 0.0011, 0.5861], ["N", 0.1713, 0.1711, 0.5904], ["N", 0.3325, 0.5028, 0.5902], ["N", 0.5005, 0.8297, 0.5914], ["N", 0.4937, 0.3254, 0.5902], ["N", 0.6648, 0.6637, 0.5913], ["N", 0.8318, 0.0032, 0.5887], ["N", 0.6718, 0.1756, 0.5908], ["N", 0.8362, 0.5071, 0.5875], ["N", 0.0104, 0.845, 0.5877], ["N", 0.9985, 0.3356, 0.5895], ["Ga", 0.1679, 0.6685, 0.549], ["Ga", 0.3351, 0.0001, 0.5459], ["Ga", 0.1679, 0.1677, 0.5477], ["Ga", 0.3333, 0.5011, 0.5482], ["Ga", 0.4993, 0.8321, 0.5487], ["Ga", 0.4989, 0.3318, 0.548], ["Ga", 0.6655, 0.6661, 0.5481], ["Ga", 0.8327, 0.0006, 0.5473], ["Ga", 0.6673, 0.168, 0.5482], ["Ga", 0.8338, 0.5003, 0.5466], ["Ga", 0.0022, 0.8351, 0.5465], ["Ga", 0.9992, 0.3331, 0.5476], ["N", 0.0, 0.5, 0.5337], ["N", 0.1667, 0.8333, 0.5337], ["N", 0.0, 0.0, 0.5337], ["N", 0.1667, 0.3333, 0.5337], ["N", 0.3333, 0.6667, 0.5337], ["N", 0.3333, 0.1667, 0.5337], ["N", 0.5, 0.5, 0.5337], ["N", 0.6667, 0.8333, 0.5337], ["N", 0.5, 0.0, 0.5337], ["N", 0.6667, 0.3333, 0.5337], ["N", 0.8333, 0.6667, 0.5337], ["N", 0.8333, 0.1667, 0.5337], ["Ga", 0.0, 0.5, 0.4916], ["Ga", 0.1667, 0.8333, 0.4916], ["Ga", 0.0, 0.0, 0.4916], ["Ga", 0.1667, 0.3333, 0.4916], ["Ga", 0.3333, 0.6667, 0.4916], ["Ga", 0.3333, 0.1667, 0.4916], ["Ga", 0.5, 0.5, 0.4916], ["Ga", 0.6667, 0.8333, 0.4916], ["Ga", 0.5, 0.0, 0.4916], ["Ga", 0.6667, 0.3333, 0.4916], ["Ga", 0.8333, 0.6667, 0.4916], ["Ga", 0.8333, 0.1667, 0.4916], ["N", 0.1667, 0.6667, 0.4779], ["N", 0.3333, 1.0, 0.4779], ["N", 0.1667, 0.1667, 0.4779], ["N", 0.3333, 0.5, 0.4779], ["N", 0.5, 0.8333, 0.4779], ["N", 0.5, 0.3333, 0.4779], ["N", 0.6667, 0.6667, 0.4779], ["N", 0.8333, 1.0, 0.4779], ["N", 0.6667, 0.1667, 0.4779], ["N", 0.8333, 0.5, 0.4779], ["N", 0.0, 0.8333, 0.4779], ["N", 1.0, 0.3333, 0.4779], ["Ga", 0.1667, 0.6667, 0.4358], ["Ga", 0.3333, 1.0, 0.4358], ["Ga", 0.1667, 0.1667, 0.4358], ["Ga", 0.3333, 0.5, 0.4358], ["Ga", 0.5, 0.8333, 0.4358], ["Ga", 0.5, 0.3333, 0.4358], ["Ga", 0.6667, 0.6667, 0.4358], ["Ga", 0.8333, 1.0, 0.4358], ["Ga", 0.6667, 0.1667, 0.4358], ["Ga", 0.8333, 0.5, 0.4358], ["Ga", 0.0, 0.8333, 0.4358], ["Ga", 1.0, 0.3333, 0.4358], ["N", 0.0, 0.5, 0.422], ["N", 0.1667, 0.8333, 0.422], ["N", 0.0, 0.0, 0.422], ["N", 0.1667, 0.3333, 0.422], ["N", 0.3333, 0.6667, 0.422], ["N", 0.3333, 0.1667, 0.422], ["N", 0.5, 0.5, 0.422], ["N", 0.6667, 0.8333, 0.422], ["N", 0.5, 0.0, 0.422], ["N", 0.6667, 0.3333, 0.422], ["N", 0.8333, 0.6667, 0.422], ["N", 0.8333, 0.1667, 0.422], ["Ga", 0.0, 0.5, 0.3799], ["Ga", 0.1667, 0.8333, 0.3799], ["Ga", 0.0, 0.0, 0.3799], ["Ga", 0.1667, 0.3333, 0.3799], ["Ga", 0.3333, 0.6667, 0.3799], ["Ga", 0.3333, 0.1667, 0.3799], ["Ga", 0.5, 0.5, 0.3799], ["Ga", 0.6667, 0.8333, 0.3799], ["Ga", 0.5, 0.0, 0.3799], ["Ga", 0.6667, 0.3333, 0.3799], ["Ga", 0.8333, 0.6667, 0.3799], ["Ga", 0.8333, 0.1667, 0.3799], ["N", 0.1667, 0.6667, 0.3662], ["N", 0.3333, 1.0, 0.3662], ["N", 0.1667, 0.1667, 0.3662], ["N", 0.3333, 0.5, 0.3662], ["N", 0.5, 0.8333, 0.3662], ["N", 0.5, 0.3333, 0.3662], ["N", 0.6667, 0.6667, 0.3662], ["N", 0.8333, 1.0, 0.3662], ["N", 0.6667, 0.1667, 0.3662], ["N", 0.8333, 0.5, 0.3662], ["N", 0.0, 0.8333, 0.3662], ["N", 1.0, 0.3333, 0.3662], ["H", 0.3333, 1.0, 0.3442], ["H", 0.1667, 0.1667, 0.3442], ["H", 0.3333, 0.5, 0.3442], ["H", 0.5, 0.8333, 0.3442], ["H", 0.6667, 0.6667, 0.3442], ["H", 0.6667, 0.1667, 0.3442], ["H", 0.8333, 0.5, 0.3442], ["H", 0.0, 0.8333, 0.3442], ["H", 1.0, 0.3333, 0.3442], ["Ga", 0.0018, 0.4983, 0.0009], ["Ga", 0.1637, 0.8281, 0.9971], ["Ga", 0.0001, 0.0194, 0.9987], ["Ga", 0.1774, 0.3377, 0.0027], ["Ga", 0.3329, 0.6685, 0.0012], ["Ga", 0.3295, 0.1591, 0.9988], ["Ga", 0.5043, 0.502, 1.0], ["Ga", 0.6652, 0.8292, 0.9978], ["Ga", 0.4952, 0.9958, 0.0012], ["Ga", 0.6633, 0.3353, 0.0016], ["Ga", 0.8354, 0.6685, 0.0001], ["Ga", 0.8247, 0.161, 0.0023], ["N", 0.1645, 0.6648, 0.0147], ["N", 0.3277, 0.9927, 0.0135], ["N", 0.1713, 0.1694, 0.0147], ["N", 0.3404, 0.5061, 0.0147], ["N", 0.5034, 0.834, 0.0139], ["N", 0.4939, 0.3297, 0.0136], ["N", 0.6696, 0.6671, 0.0137], ["N", 0.8261, 0.9957, 0.0141], ["N", 0.6604, 0.1662, 0.0146], ["N", 0.8342, 0.4989, 0.0143], ["N", 0.0017, 0.8436, 0.0105], ["N", 0.0004, 0.3294, 0.0134], ["Ga", 0.1667, 0.6671, 0.056], ["Ga", 0.332, 0.9986, 0.0554], ["Ga", 0.1674, 0.1663, 0.0562], ["Ga", 0.3351, 0.5015, 0.0563], ["Ga", 0.5015, 0.8337, 0.0557], ["Ga", 0.4983, 0.3325, 0.0557], ["Ga", 0.6672, 0.6672, 0.0556], ["Ga", 0.8321, 0.9983, 0.0559], ["Ga", 0.6654, 0.1664, 0.0564], ["Ga", 0.8336, 0.4999, 0.0561], ["Ga", 0.0012, 0.8354, 0.0544], ["Ga", 0.0002, 0.3331, 0.0559], ["N", 0.0, 0.5, 0.0696], ["N", 0.1667, 0.8333, 0.0696], ["N", 0.0, 0.0, 0.0696], ["N", 0.1667, 0.3333, 0.0696], ["N", 0.3333, 0.6667, 0.0696], ["N", 0.3333, 0.1667, 0.0696], ["N", 0.5, 0.5, 0.0696], ["N", 0.6667, 0.8333, 0.0696], ["N", 0.5, 0.0, 0.0696], ["N", 0.6667, 0.3333, 0.0696], ["N", 0.8333, 0.6667, 0.0696], ["N", 0.8333, 0.1667, 0.0696], ["Ga", 0.0, 0.5, 0.1117], ["Ga", 0.1667, 0.8333, 0.1117], ["Ga", 0.0, 0.0, 0.1117], ["Ga", 0.1667, 0.3333, 0.1117], ["Ga", 0.3333, 0.6667, 0.1117], ["Ga", 0.3333, 0.1667, 0.1117], ["Ga", 0.5, 0.5, 0.1117], ["Ga", 0.6667, 0.8333, 0.1117], ["Ga", 0.5, 0.0, 0.1117], ["Ga", 0.6667, 0.3333, 0.1117], ["Ga", 0.8333, 0.6667, 0.1117], ["Ga", 0.8333, 0.1667, 0.1117], ["N", 0.1667, 0.6667, 0.1255], ["N", 0.3333, 1.0, 0.1255], ["N", 0.1667, 0.1667, 0.1255], ["N", 0.3333, 0.5, 0.1255], ["N", 0.5, 0.8333, 0.1255], ["N", 0.5, 0.3333, 0.1255], ["N", 0.6667, 0.6667, 0.1255], ["N", 0.8333, 1.0, 0.1255], ["N", 0.6667, 0.1667, 0.1255], ["N", 0.8333, 0.5, 0.1255], ["N", 0.0, 0.8333, 0.1255], ["N", 1.0, 0.3333, 0.1255], ["Ga", 0.1667, 0.6667, 0.1675], ["Ga", 0.3333, 1.0, 0.1675], ["Ga", 0.1667, 0.1667, 0.1675], ["Ga", 0.3333, 0.5, 0.1675], ["Ga", 0.5, 0.8333, 0.1675], ["Ga", 0.5, 0.3333, 0.1675], ["Ga", 0.6667, 0.6667, 0.1675], ["Ga", 0.8333, 1.0, 0.1675], ["Ga", 0.6667, 0.1667, 0.1675], ["Ga", 0.8333, 0.5, 0.1675], ["Ga", 0.0, 0.8333, 0.1675], ["Ga", 1.0, 0.3333, 0.1675], ["N", 0.0, 0.5, 0.1813], ["N", 0.1667, 0.8333, 0.1813], ["N", 0.0, 0.0, 0.1813], ["N", 0.1667, 0.3333, 0.1813], ["N", 0.3333, 0.6667, 0.1813], ["N", 0.3333, 0.1667, 0.1813], ["N", 0.5, 0.5, 0.1813], ["N", 0.6667, 0.8333, 0.1813], ["N", 0.5, 0.0, 0.1813], ["N", 0.6667, 0.3333, 0.1813], ["N", 0.8333, 0.6667, 0.1813], ["N", 0.8333, 0.1667, 0.1813], ["Ga", 0.0, 0.5, 0.2234], ["Ga", 0.1667, 0.8333, 0.2234], ["Ga", 0.0, 0.0, 0.2234], ["Ga", 0.1667, 0.3333, 0.2234], ["Ga", 0.3333, 0.6667, 0.2234], ["Ga", 0.3333, 0.1667, 0.2234], ["Ga", 0.5, 0.5, 0.2234], ["Ga", 0.6667, 0.8333, 0.2234], ["Ga", 0.5, 0.0, 0.2234], ["Ga", 0.6667, 0.3333, 0.2234], ["Ga", 0.8333, 0.6667, 0.2234], ["Ga", 0.8333, 0.1667, 0.2234], ["N", 0.1667, 0.6667, 0.2372], ["N", 0.3333, 1.0, 0.2372], ["N", 0.1667, 0.1667, 0.2372], ["N", 0.3333, 0.5, 0.2372], ["N", 0.5, 0.8333, 0.2372], ["N", 0.5, 0.3333, 0.2372], ["N", 0.6667, 0.6667, 0.2372], ["N", 0.8333, 1.0, 0.2372], ["N", 0.6667, 0.1667, 0.2372], ["N", 0.8333, 0.5, 0.2372], ["N", 0.0, 0.8333, 0.2372], ["N", 1.0, 0.3333, 0.2372], ["H", 0.3333, 1.0, 0.2591], ["H", 0.1667, 0.1667, 0.2591], ["H", 0.3333, 0.5, 0.2591], ["H", 0.5, 0.8333, 0.2591], ["H", 0.6667, 0.6667, 0.2591], ["H", 0.6667, 0.1667, 0.2591], ["H", 0.8333, 0.5, 0.2591], ["H", 0.0, 0.8333, 0.2591], ["H", 1.0, 0.3333, 0.2591], ["O", 0.8467, 0.4832, 0.9228], ["O", 0.6861, 0.328, 0.8449], ["O", 0.2451, 0.0851, 0.8057], ["Ta", 0.605, 0.2581, 0.7065], ["Al", 0.6067, 0.5664, 0.8766], ["Ta", 0.495, 0.9152, 0.8346], ["O", 0.4291, 0.4706, 0.8632], ["O", 0.7028, 0.5872, 0.8442], ["Ta", 0.9344, 0.6531, 0.7673], ["O", 0.8019, 0.9484, 0.694], ["O", 0.2993, 0.953, 0.9167], ["O", 0.5611, 0.9877, 0.7958], ["Al", 0.9808, 0.1093, 0.8942], ["Al", 0.0898, 0.2975, 0.8359], ["O", 0.9491, 0.2022, 0.8107], ["O", 0.2566, 0.7177, 0.9009], ["O", 0.7775, 0.4041, 0.6924], ["Ta", 0.3252, 0.2677, 0.7905], ["O", 0.3779, 0.5537, 0.6941], ["O", 0.0117, 0.4789, 0.9606], ["O", 0.6288, 0.7254, 0.7375], ["O", 0.8181, 0.9679, 0.9035], ["O", 0.9021, 0.7208, 0.6384], ["O", 0.9986, 0.6403, 0.6853], ["Ta", 0.143, 0.9056, 0.8261], ["O", 0.0348, 0.9379, 0.6917], ["O", 0.339, 0.5452, 0.9137], ["Al", 0.641, 0.1698, 0.9483], ["Al", 0.9679, 0.3333, 0.6576], ["Al", 0.2472, 0.8309, 0.7204], ["O", 0.7053, 0.865, 0.6435], ["O", 0.9852, 0.0003, 0.6402], ["O", 0.0846, 0.7243, 0.8492], ["O", 0.362, 0.3146, 0.9235], ["O", 0.8014, 0.1963, 0.9626], ["O", 0.5444, 0.0488, 0.8631], ["Ta", 0.6672, 0.8142, 0.9179], ["Ta", 0.8713, 0.0148, 0.8217], ["Ta", 0.2951, 0.414, 0.6682], ["O", 0.0911, 0.7183, 0.7406], ["O", 0.3952, 0.8736, 0.7429], ["O", 0.7045, 0.6536, 0.9154], ["Ta", 0.5788, 0.5425, 0.7471], ["O", 0.944, 0.4653, 0.6414], ["Al", 0.9909, 0.6289, 0.9429], ["O", 0.8804, 0.7701, 0.747], ["O", 0.0617, 0.7874, 0.7931], ["O", 0.4582, 0.1672, 0.6813], ["O", 0.2039, 0.3852, 0.9626], ["O", 0.5761, 0.1857, 0.7454], ["O", 0.3298, 0.9152, 0.8255], ["O", 0.154, 0.768, 0.9593], ["O", 0.9948, 0.1335, 0.9678], ["Ta", 0.0225, 0.5361, 0.7131], ["O", 0.4214, 0.4631, 0.7682], ["O", 0.278, 0.1063, 0.9615], ["O", 0.2554, 0.2069, 0.7524], ["Ta", 0.5805, 0.2264, 0.8786], ["O", 0.1669, 0.4453, 0.8584], ["O", 0.2215, 0.6452, 0.7116], ["O", 0.7606, 0.6654, 0.6826], ["O", 0.8308, 0.1679, 0.6454], ["O", 0.6173, 0.4207, 0.8947], ["O", 0.6322, 0.3198, 0.9611], ["O", 0.6546, 0.1979, 0.9118], ["Ta", 0.5577, 0.0131, 0.7566], ["O", 0.8177, 0.9278, 0.7841], ["Ta", 0.6928, 0.4887, 0.9335], ["Ta", 0.8196, 0.5531, 0.6639], ["O", 0.5177, 0.5082, 0.9604], ["O", 0.1267, 0.3427, 0.6431], ["O", 0.7056, 0.0006, 0.7429], ["O", 0.5664, 0.4061, 0.7206], ["O", 0.6717, 0.129, 0.6957], ["Ta", 0.8822, 0.8661, 0.6676], ["Ta", 0.3569, 0.8266, 0.9349], ["O", 0.5728, 0.7092, 0.8829], ["O", 0.3159, 0.6265, 0.6473], ["O", 0.8427, 0.6286, 0.9619], ["O", 0.9751, 0.9238, 0.829], ["Ta", 0.3443, 0.5704, 0.8736], ["O", 0.8975, 0.4833, 0.7454], ["O", 0.876, 0.5252, 0.8022], ["O", 0.5276, 0.8707, 0.9178], ["O", 0.3572, 0.7033, 0.9625], ["O", 0.4003, 0.1746, 0.8855], ["O", 0.6861, 0.8288, 0.9586], ["O", 0.5212, 0.003, 0.6436], ["O", 0.2511, 0.9951, 0.7236], ["Ta", 0.2765, 0.1228, 0.9209], ["O", 0.01, 0.7342, 0.9112], ["O", 0.9991, 0.1436, 0.8578], ["O", 0.1773, 0.9677, 0.8671], ["O", 0.6944, 0.942, 0.8372], ["O", 0.5249, 0.8385, 0.6879], ["Al", 0.3498, 0.7048, 0.6827], ["O", 0.5128, 0.3329, 0.8033], ["Ta", 0.15, 0.8024, 0.8851], ["Ta", 0.699, 0.4616, 0.8177], ["Al", 0.3762, 0.0051, 0.662], ["O", 0.4249, 0.4292, 0.6418], ["O", 0.0206, 0.3835, 0.6933], ["Ta", 0.1659, 0.0989, 0.7186], ["O", 0.2616, 0.009, 0.6352], ["O", 0.0976, 0.0743, 0.9123], ["O", 0.4007, 0.7311, 0.8475], ["O", 0.6795, 0.4286, 0.6387], ["O", 0.3027, 0.8532, 0.6827], ["O", 0.2385, 0.249, 0.6906], ["O", 0.2301, 0.3244, 0.8135], ["Al", 0.3592, 0.4507, 0.9408], ["Ta", 0.0031, 0.2927, 0.9506], ["O", 0.4963, 0.0103, 0.9608], ["Ta", 0.6713, 0.9873, 0.6717], ["Ta", 0.8126, 0.9013, 0.7444], ["O", 0.9926, 0.0537, 0.7362], ["O", 0.7072, 0.5593, 0.7757], ["O", 0.999, 0.2615, 0.9126]]}, "structure_after_r2scan": {"lattice_angstrom": [[9.567, 5.524, 0.0], [-9.567, 5.524, 0.0], [0.0, 0.0, 46.506]], "sites_fractional": [["Ga", 0.9948, 0.5001, 0.6032], ["Ga", 0.1759, 0.8517, 0.6035], ["Ga", 0.9974, 0.0008, 0.6019], ["Ga", 0.1619, 0.3324, 0.6026], ["Ga", 0.3298, 0.6606, 0.608], ["Ga", 0.3262, 0.147, 0.6033], ["Ga", 0.492, 0.487, 0.6043], ["Ga", 0.6683, 0.8316, 0.6041], ["Ga", 0.5053, 0.9985, 0.6028], ["Ga", 0.668, 0.341, 0.6031], ["Ga", 0.8412, 0.6728, 0.6004], ["Ga", 0.8308, 0.1638, 0.6043], ["N", 0.1671, 0.6723, 0.5931], ["N", 0.3448, 0.9982, 0.586], ["N", 0.1685, 0.1672, 0.5905], ["N", 0.3305, 0.499, 0.5901], ["N", 0.4981, 0.8261, 0.5912], ["N", 0.4918, 0.3221, 0.59], ["N", 0.6629, 0.6601, 0.5913], ["N", 0.8301, 0.0, 0.5887], ["N", 0.669, 0.1716, 0.5906], ["N", 0.8343, 0.5037, 0.5876], ["N", 0.0076, 0.8412, 0.5878], ["N", 0.9963, 0.3323, 0.5893], ["Ga", 0.1676, 0.6682, 0.5491], ["Ga", 0.335, 0.9999, 0.5458], ["Ga", 0.1675, 0.1672, 0.5478], ["Ga", 0.3331, 0.5007, 0.5482], ["Ga", 0.4989, 0.8316, 0.5486], ["Ga", 0.4986, 0.3314, 0.5479], ["Ga", 0.6654, 0.6656, 0.5482], ["Ga", 0.8326, 0.0004, 0.5473], ["Ga", 0.667, 0.1675, 0.5481], ["Ga", 0.8336, 0.5001, 0.5467], ["Ga", 0.0019, 0.8347, 0.5466], ["Ga", 0.9989, 0.3328, 0.5476], ["N", 0.0, 0.5, 0.5337], ["N", 0.1667, 0.8333, 0.5337], ["N", 0.0, 0.0, 0.5337], ["N", 0.1667, 0.3333, 0.5337], ["N", 0.3333, 0.6667, 0.5337], ["N", 0.3333, 0.1667, 0.5337], ["N", 0.5, 0.5, 0.5337], ["N", 0.6667, 0.8333, 0.5337], ["N", 0.5, 0.0, 0.5337], ["N", 0.6667, 0.3333, 0.5337], ["N", 0.8333, 0.6667, 0.5337], ["N", 0.8333, 0.1667, 0.5337], ["Ga", 0.0, 0.5, 0.4916], ["Ga", 0.1667, 0.8333, 0.4916], ["Ga", 0.0, 0.0, 0.4916], ["Ga", 0.1667, 0.3333, 0.4916], ["Ga", 0.3333, 0.6667, 0.4916], ["Ga", 0.3333, 0.1667, 0.4916], ["Ga", 0.5, 0.5, 0.4916], ["Ga", 0.6667, 0.8333, 0.4916], ["Ga", 0.5, 0.0, 0.4916], ["Ga", 0.6667, 0.3333, 0.4916], ["Ga", 0.8333, 0.6667, 0.4916], ["Ga", 0.8333, 0.1667, 0.4916], ["N", 0.1667, 0.6667, 0.4779], ["N", 0.3333, 1.0, 0.4779], ["N", 0.1667, 0.1667, 0.4779], ["N", 0.3333, 0.5, 0.4779], ["N", 0.5, 0.8333, 0.4779], ["N", 0.5, 0.3333, 0.4779], ["N", 0.6667, 0.6667, 0.4779], ["N", 0.8333, 1.0, 0.4779], ["N", 0.6667, 0.1667, 0.4779], ["N", 0.8333, 0.5, 0.4779], ["N", 0.0, 0.8333, 0.4779], ["N", 1.0, 0.3333, 0.4779], ["Ga", 0.1667, 0.6667, 0.4358], ["Ga", 0.3333, 1.0, 0.4358], ["Ga", 0.1667, 0.1667, 0.4358], ["Ga", 0.3333, 0.5, 0.4358], ["Ga", 0.5, 0.8333, 0.4358], ["Ga", 0.5, 0.3333, 0.4358], ["Ga", 0.6667, 0.6667, 0.4358], ["Ga", 0.8333, 1.0, 0.4358], ["Ga", 0.6667, 0.1667, 0.4358], ["Ga", 0.8333, 0.5, 0.4358], ["Ga", 0.0, 0.8333, 0.4358], ["Ga", 1.0, 0.3333, 0.4358], ["N", 0.0, 0.5, 0.422], ["N", 0.1667, 0.8333, 0.422], ["N", 0.0, 0.0, 0.422], ["N", 0.1667, 0.3333, 0.422], ["N", 0.3333, 0.6667, 0.422], ["N", 0.3333, 0.1667, 0.422], ["N", 0.5, 0.5, 0.422], ["N", 0.6667, 0.8333, 0.422], ["N", 0.5, 0.0, 0.422], ["N", 0.6667, 0.3333, 0.422], ["N", 0.8333, 0.6667, 0.422], ["N", 0.8333, 0.1667, 0.422], ["Ga", 0.0, 0.5, 0.3799], ["Ga", 0.1667, 0.8333, 0.3799], ["Ga", 0.0, 0.0, 0.3799], ["Ga", 0.1667, 0.3333, 0.3799], ["Ga", 0.3333, 0.6667, 0.3799], ["Ga", 0.3333, 0.1667, 0.3799], ["Ga", 0.5, 0.5, 0.3799], ["Ga", 0.6667, 0.8333, 0.3799], ["Ga", 0.5, 0.0, 0.3799], ["Ga", 0.6667, 0.3333, 0.3799], ["Ga", 0.8333, 0.6667, 0.3799], ["Ga", 0.8333, 0.1667, 0.3799], ["N", 0.1667, 0.6667, 0.3662], ["N", 0.3333, 1.0, 0.3662], ["N", 0.1667, 0.1667, 0.3662], ["N", 0.3333, 0.5, 0.3662], ["N", 0.5, 0.8333, 0.3662], ["N", 0.5, 0.3333, 0.3662], ["N", 0.6667, 0.6667, 0.3662], ["N", 0.8333, 1.0, 0.3662], ["N", 0.6667, 0.1667, 0.3662], ["N", 0.8333, 0.5, 0.3662], ["N", 0.0, 0.8333, 0.3662], ["N", 1.0, 0.3333, 0.3662], ["H", 0.3333, 1.0, 0.3442], ["H", 0.1667, 0.1667, 0.3442], ["H", 0.3333, 0.5, 0.3442], ["H", 0.5, 0.8333, 0.3442], ["H", 0.6667, 0.6667, 0.3442], ["H", 0.6667, 0.1667, 0.3442], ["H", 0.8333, 0.5, 0.3442], ["H", 0.0, 0.8333, 0.3442], ["H", 1.0, 0.3333, 0.3442], ["Ga", 0.0015, 0.4986, 0.0004], ["Ga", 0.1637, 0.8284, 0.9967], ["Ga", 0.9994, 0.0189, 0.9984], ["Ga", 0.1777, 0.3379, 0.0023], ["Ga", 0.3333, 0.6696, 0.0004], ["Ga", 0.3293, 0.1596, 0.9989], ["Ga", 0.5038, 0.5043, 0.0002], ["Ga", 0.6667, 0.8314, 0.9982], ["Ga", 0.4964, 0.9973, 0.0009], ["Ga", 0.6639, 0.3377, 0.0018], ["Ga", 0.8359, 0.6677, 0.0001], ["Ga", 0.8251, 0.1621, 0.0019], ["N", 0.1648, 0.6652, 0.0142], ["N", 0.3284, 0.9934, 0.0132], ["N", 0.1708, 0.1694, 0.0145], ["N", 0.339, 0.5071, 0.0146], ["N", 0.5031, 0.8347, 0.0137], ["N", 0.4935, 0.3312, 0.0136], ["N", 0.6708, 0.6687, 0.0137], ["N", 0.8273, 0.998, 0.0143], ["N", 0.661, 0.1673, 0.0144], ["N", 0.8353, 0.4987, 0.0148], ["N", 0.0021, 0.8439, 0.0105], ["N", 0.0011, 0.3301, 0.0131], ["Ga", 0.1666, 0.667, 0.0557], ["Ga", 0.332, 0.9986, 0.0553], ["Ga", 0.1673, 0.1664, 0.056], ["Ga", 0.3347, 0.5017, 0.0562], ["Ga", 0.5011, 0.8337, 0.0556], ["Ga", 0.4981, 0.3327, 0.0556], ["Ga", 0.6675, 0.6675, 0.0556], ["Ga", 0.8323, 0.9988, 0.0559], ["Ga", 0.6654, 0.1665, 0.0562], ["Ga", 0.8339, 0.4999, 0.0562], ["Ga", 0.0012, 0.8356, 0.0542], ["Ga", 0.0002, 0.3333, 0.0557], ["N", 0.0, 0.5, 0.0696], ["N", 0.1667, 0.8333, 0.0696], ["N", 0.0, 0.0, 0.0696], ["N", 0.1667, 0.3333, 0.0696], ["N", 0.3333, 0.6667, 0.0696], ["N", 0.3333, 0.1667, 0.0696], ["N", 0.5, 0.5, 0.0696], ["N", 0.6667, 0.8333, 0.0696], ["N", 0.5, 0.0, 0.0696], ["N", 0.6667, 0.3333, 0.0696], ["N", 0.8333, 0.6667, 0.0696], ["N", 0.8333, 0.1667, 0.0696], ["Ga", 0.0, 0.5, 0.1117], ["Ga", 0.1667, 0.8333, 0.1117], ["Ga", 0.0, 0.0, 0.1117], ["Ga", 0.1667, 0.3333, 0.1117], ["Ga", 0.3333, 0.6667, 0.1117], ["Ga", 0.3333, 0.1667, 0.1117], ["Ga", 0.5, 0.5, 0.1117], ["Ga", 0.6667, 0.8333, 0.1117], ["Ga", 0.5, 0.0, 0.1117], ["Ga", 0.6667, 0.3333, 0.1117], ["Ga", 0.8333, 0.6667, 0.1117], ["Ga", 0.8333, 0.1667, 0.1117], ["N", 0.1667, 0.6667, 0.1255], ["N", 0.3333, 1.0, 0.1255], ["N", 0.1667, 0.1667, 0.1255], ["N", 0.3333, 0.5, 0.1255], ["N", 0.5, 0.8333, 0.1255], ["N", 0.5, 0.3333, 0.1255], ["N", 0.6667, 0.6667, 0.1255], ["N", 0.8333, 1.0, 0.1255], ["N", 0.6667, 0.1667, 0.1255], ["N", 0.8333, 0.5, 0.1255], ["N", 0.0, 0.8333, 0.1255], ["N", 1.0, 0.3333, 0.1255], ["Ga", 0.1667, 0.6667, 0.1675], ["Ga", 0.3333, 1.0, 0.1675], ["Ga", 0.1667, 0.1667, 0.1675], ["Ga", 0.3333, 0.5, 0.1675], ["Ga", 0.5, 0.8333, 0.1675], ["Ga", 0.5, 0.3333, 0.1675], ["Ga", 0.6667, 0.6667, 0.1675], ["Ga", 0.8333, 1.0, 0.1675], ["Ga", 0.6667, 0.1667, 0.1675], ["Ga", 0.8333, 0.5, 0.1675], ["Ga", 0.0, 0.8333, 0.1675], ["Ga", 1.0, 0.3333, 0.1675], ["N", 0.0, 0.5, 0.1813], ["N", 0.1667, 0.8333, 0.1813], ["N", 0.0, 0.0, 0.1813], ["N", 0.1667, 0.3333, 0.1813], ["N", 0.3333, 0.6667, 0.1813], ["N", 0.3333, 0.1667, 0.1813], ["N", 0.5, 0.5, 0.1813], ["N", 0.6667, 0.8333, 0.1813], ["N", 0.5, 0.0, 0.1813], ["N", 0.6667, 0.3333, 0.1813], ["N", 0.8333, 0.6667, 0.1813], ["N", 0.8333, 0.1667, 0.1813], ["Ga", 0.0, 0.5, 0.2234], ["Ga", 0.1667, 0.8333, 0.2234], ["Ga", 0.0, 0.0, 0.2234], ["Ga", 0.1667, 0.3333, 0.2234], ["Ga", 0.3333, 0.6667, 0.2234], ["Ga", 0.3333, 0.1667, 0.2234], ["Ga", 0.5, 0.5, 0.2234], ["Ga", 0.6667, 0.8333, 0.2234], ["Ga", 0.5, 0.0, 0.2234], ["Ga", 0.6667, 0.3333, 0.2234], ["Ga", 0.8333, 0.6667, 0.2234], ["Ga", 0.8333, 0.1667, 0.2234], ["N", 0.1667, 0.6667, 0.2372], ["N", 0.3333, 1.0, 0.2372], ["N", 0.1667, 0.1667, 0.2372], ["N", 0.3333, 0.5, 0.2372], ["N", 0.5, 0.8333, 0.2372], ["N", 0.5, 0.3333, 0.2372], ["N", 0.6667, 0.6667, 0.2372], ["N", 0.8333, 1.0, 0.2372], ["N", 0.6667, 0.1667, 0.2372], ["N", 0.8333, 0.5, 0.2372], ["N", 0.0, 0.8333, 0.2372], ["N", 1.0, 0.3333, 0.2372], ["H", 0.3333, 1.0, 0.2591], ["H", 0.1667, 0.1667, 0.2591], ["H", 0.3333, 0.5, 0.2591], ["H", 0.5, 0.8333, 0.2591], ["H", 0.6667, 0.6667, 0.2591], ["H", 0.6667, 0.1667, 0.2591], ["H", 0.8333, 0.5, 0.2591], ["H", 0.0, 0.8333, 0.2591], ["H", 1.0, 0.3333, 0.2591], ["O", 0.8424, 0.4848, 0.9218], ["O", 0.6799, 0.3323, 0.8422], ["O", 0.2348, 0.0817, 0.8056], ["Ta", 0.5897, 0.2496, 0.7052], ["Al", 0.586, 0.5551, 0.8696], ["Ta", 0.491, 0.92, 0.8353], ["O", 0.4099, 0.4693, 0.8582], ["O", 0.6819, 0.5864, 0.8374], ["Ta", 0.9336, 0.6538, 0.7662], ["O", 0.7955, 0.9436, 0.6933], ["O", 0.3057, 0.9595, 0.9154], ["O", 0.5489, 0.9867, 0.796], ["Al", 0.9847, 0.1123, 0.8937], ["Al", 0.0801, 0.2979, 0.8346], ["O", 0.9331, 0.2012, 0.8113], ["O", 0.2605, 0.7193, 0.9005], ["O", 0.7662, 0.3932, 0.6923], ["Ta", 0.3127, 0.2625, 0.7891], ["O", 0.375, 0.5455, 0.6941], ["O", 0.013, 0.4774, 0.9599], ["O", 0.6285, 0.7243, 0.7369], ["O", 0.8291, 0.9618, 0.9027], ["O", 0.8961, 0.7121, 0.6387], ["O", 0.9933, 0.6277, 0.6852], ["Ta", 0.1319, 0.9035, 0.826], ["O", 0.0234, 0.9265, 0.6921], ["O", 0.3141, 0.5131, 0.9118], ["Al", 0.6419, 0.1766, 0.9482], ["Al", 0.9629, 0.3258, 0.6574], ["Al", 0.2441, 0.8266, 0.7196], ["O", 0.6984, 0.8562, 0.6432], ["O", 0.9791, 0.9911, 0.6403], ["O", 0.0755, 0.7217, 0.8492], ["O", 0.4081, 0.3263, 0.926], ["O", 0.8011, 0.1981, 0.9621], ["O", 0.5519, 0.0612, 0.8627], ["Ta", 0.676, 0.8139, 0.9189], ["Ta", 0.8641, 0.0148, 0.8221], ["Ta", 0.2906, 0.4079, 0.6676], ["O", 0.0876, 0.7164, 0.7393], ["O", 0.3921, 0.8723, 0.742], ["O", 0.7236, 0.6683, 0.9222], ["Ta", 0.5653, 0.535, 0.7437], ["O", 0.9391, 0.4579, 0.6411], ["Al", 0.989, 0.6283, 0.9426], ["O", 0.8815, 0.7755, 0.7482], ["O", 0.064, 0.788, 0.7923], ["O", 0.4478, 0.1598, 0.6788], ["O", 0.2046, 0.377, 0.9618], ["O", 0.567, 0.1828, 0.7444], ["O", 0.3227, 0.9157, 0.8288], ["O", 0.1547, 0.7705, 0.9587], ["O", 0.9913, 0.1302, 0.967], ["Ta", 0.022, 0.5284, 0.7134], ["O", 0.4121, 0.4577, 0.7661], ["O", 0.28, 0.1095, 0.961], ["O", 0.2456, 0.1966, 0.7515], ["Ta", 0.5813, 0.238, 0.8769], ["O", 0.1541, 0.4488, 0.8565], ["O", 0.2202, 0.6382, 0.712], ["O", 0.7547, 0.6561, 0.6827], ["O", 0.8252, 0.1611, 0.6452], ["O", 0.6244, 0.441, 0.8907], ["O", 0.6345, 0.3245, 0.9619], ["O", 0.6417, 0.2096, 0.9121], ["Ta", 0.5513, 0.0124, 0.7566], ["O", 0.8137, 0.9314, 0.7842], ["Ta", 0.6869, 0.4886, 0.9321], ["Ta", 0.8143, 0.5431, 0.6641], ["O", 0.516, 0.5221, 0.9611], ["O", 0.1216, 0.3364, 0.6427], ["O", 0.6991, 0.9995, 0.7428], ["O", 0.5469, 0.3957, 0.7171], ["O", 0.6548, 0.117, 0.6949], ["Ta", 0.8727, 0.8564, 0.6675], ["Ta", 0.3634, 0.8311, 0.9344], ["O", 0.5683, 0.6887, 0.8865], ["O", 0.3108, 0.6169, 0.6472], ["O", 0.8449, 0.62, 0.963], ["O", 0.9647, 0.9183, 0.8289], ["Ta", 0.3285, 0.5663, 0.873], ["O", 0.8975, 0.4801, 0.7452], ["O", 0.8711, 0.5293, 0.8009], ["O", 0.5306, 0.868, 0.9172], ["O", 0.3579, 0.7043, 0.9616], ["O", 0.3997, 0.1845, 0.8821], ["O", 0.6909, 0.8447, 0.9592], ["O", 0.5132, 0.9926, 0.6431], ["O", 0.2478, 0.9912, 0.7213], ["Ta", 0.2917, 0.1321, 0.9205], ["O", 0.0141, 0.7362, 0.9111], ["O", 0.9996, 0.145, 0.8571], ["O", 0.1669, 0.966, 0.8673], ["O", 0.6883, 0.9388, 0.8376], ["O", 0.5188, 0.8286, 0.6875], ["Al", 0.3449, 0.6957, 0.6826], ["O", 0.5007, 0.3243, 0.8005], ["Ta", 0.1504, 0.803, 0.8843], ["Ta", 0.688, 0.4577, 0.8135], ["Al", 0.368, 0.9947, 0.6614], ["O", 0.4192, 0.4203, 0.6413], ["O", 0.0152, 0.3747, 0.693], ["Ta", 0.1565, 0.0902, 0.7173], ["O", 0.2537, 0.9981, 0.6348], ["O", 0.1228, 0.1103, 0.9114], ["O", 0.4041, 0.7364, 0.8494], ["O", 0.675, 0.4201, 0.6386], ["O", 0.2961, 0.8426, 0.682], ["O", 0.2288, 0.2395, 0.6895], ["O", 0.2147, 0.3206, 0.8111], ["Al", 0.3614, 0.4456, 0.9404], ["Ta", 0.0025, 0.2907, 0.9498], ["O", 0.4986, 0.0133, 0.9602], ["Ta", 0.6632, 0.9798, 0.6715], ["Ta", 0.8072, 0.9017, 0.7445], ["O", 0.9851, 0.054, 0.7349], ["O", 0.6968, 0.5433, 0.7707], ["O", 0.987, 0.2575, 0.9118]]}, "definitions": "The barrier for holes is the channel's valence edge less the insulator's, and that for electrons is the insulator's conduction edge less the channel's. By our own rule, the glass's valence edge passes over one filled level for every 20 anions, which in oxides usually puts it 0.2 to 0.7 eV under the highest, and with nitrogen can put it further. Its conduction edge passes over up to as many empty levels that are spread over fewer than ten atoms.", "run_times": ["r²SCAN and HSE06 on the channel's crystal (4 atoms): 11 s on 16 vCPUs (Intel Xeon).", "melt, quench and vibrations of the glass with PET-MAD, 6 runs (96 atoms): 1,826 to 2,094 s each on 4 vCPUs (AMD EPYC).", "r²SCAN relaxation of the glass in the DFT code, 6 runs (96 atoms): 164 to 780 s each on 16 vCPUs (AMD EPYC).", "levels of the glass in the DFT code, once with HSE06 and twice with dielectric-dependent PBE0, 6 runs (96 atoms): 174 to 640 s each on 16 vCPUs (AMD EPYC, Intel Xeon).", "melt and quench of the insulator on the channel with PET-MAD, 10 runs (286 atoms): 1,157 to 2,018 s each on 16 vCPUs (AMD EPYC).", "r²SCAN relaxation of the stack in the DFT code, 10 runs (376 atoms): 320 to 786 s each on 16 vCPUs (AMD EPYC, Intel Xeon)."]}